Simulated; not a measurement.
{"formula": "Zn5TeSe4", "space_group": "R3m", "property": "surface energy and band edges", "of": {"face": "(0 1 -1 20)", "terminations": ["Zn5TeSe4, with Zn5TeSe4 at 2.04 Å beneath it as cut", "Zn5TeSe4, with Zn5TeSe4 at 2.04 Å beneath it as cut"]}, "method": {"name": "r²SCAN on a slab, with HSE06 for the band edges that are marked so", "program": "dft", "known_error": "In our tests on ten faces, ionisation energies were on average 0.4 eV off in HSE06 and 0.8 in r²SCAN, and up to 1.1 and 1.7 too low (MgO), and seven faces' affinities 0.3 and 0.4 eV off on average, and up to 0.9 and 1.2; the surface energy is untested."}, "notes": ["The cut breaks 6.8 Zn–Se (2.44 to 2.48 Å) and 1.7 Zn–Te (2.57 to 2.64 Å) bonds per nm², for the two new faces together.", "The slab's two sides end in the same planes, but their atoms may lie differently, so its energy and stress are their means, and any pair of numbers has one for each.", "The slab is bare and stoichiometric. A learned potential (PET-OMat) chose its cut and starting positions, from which r²SCAN relaxed it, with its middle held. A reconstruction may have been missed.", "The remaining notes are on the crystal's structure and ground state.", "With spin–orbit coupling a gap in r²SCAN is usually too narrow, so it needn't be nearer the real one than the gap without."], "caution": "The crystal's structure or ground state is in some doubt; see the notes after the results.", "structure": {"cell": {"a": 4.072, "c": 49.845}, "sites": [["Zn", "3a", 0, 0, 0], ["Zn", "3a", 0, 0, 0.1946], ["Zn", "3a", 0, 0, 0.398], ["Zn", "3a", 0, 0, 0.593], ["Zn", "3a", 0, 0, 0.7963], ["Te", "3a", 0, 0, 0.6459], ["Se", "3a", 0, 0, 0.049], ["Se", "3a", 0, 0, 0.2439], ["Se", "3a", 0, 0, 0.4473], ["Se", "3a", 0, 0, 0.8456]], "relaxed_in": "r²SCAN", "starting_structure": "a calculated one from the Alexandria database", "slab": {"atoms": 80, "thickness_A": 16.3, "surface_cell": {"a": 4.07, "b": 28.79, "gamma": 90.0}}}, "values": {"mean_surface_energy_J_per_m2": 0.37, "ionisation_energy_eV": [5.13, 5.12], "electron_affinity_eV": [4.15, 4.14], "ionisation_energy_hse06_eV": [5.4, 5.39], "electron_affinity_hse06_eV": [3.95, 3.94], "mean_tensile_surface_stress_averaged_over_directions_N_per_m": 0.3, "outer_atoms_move_out_from_slab_middle_A": [{"Zn": {"least": -0.61, "greatest": -0.34}, "Se": 0.1, "Te": 0.33}, {"Zn": -0.5, "Se": 0.09, "Te": 0.38}]}, "ground_state": {"method": "r²SCAN", "program": "dft", "energy_above_hull_meV_per_atom": 20, "magnetic_order": "none"}, "notes_on_the_results": {"notes": ["The values leave out spin–orbit coupling, which takes the crystal's gap from 0.98 to 0.72 eV, and can move both band edges.", "The remaining notes are on the crystal's structure and ground state.", "Without spin–orbit coupling, a narrow gap in r²SCAN of a compound of Sb, Te, Hg or Tl can be too wide as well as too narrow."]}, "run_times": {"this_property": ["The learned potential PET-OMat, first guess at the structure, which DFT may not use (10 atoms): 16 s on 4 vCPUs (Intel Xeon).", "The learned potential PET-OMat, screening and relaxations of candidate slabs, 3 runs (at most 128 atoms): from 50 s (1 face) to 4.1 min (14 faces) on 16 vCPUs (AMD EPYC), summing to 6.4 min.", "r²SCAN relaxation in a fixed cell, 6 runs (cell with vacuum): from 39 s (50 atoms, 8 k-points, 4 steps) to 3.9 min (90 atoms, 8 k-points, 6 steps) on 16 vCPUs (AMD EPYC), summing to 12 min.", "r²SCAN single point, 15 runs: from 17 s (50 atoms, 3 k-points, cell with vacuum) to 8.5 min (90 atoms, 32 k-points, cell with vacuum) on 16 vCPUs (AMD EPYC), summing to 33 min.", "r²SCAN single point, 3 runs (10 atoms): from 25 s (119 k-points) to 41 s (136 k-points) on 4 vCPUs (AMD EPYC), summing to 1.8 min.", "r²SCAN single point with band energies, 3 runs (cell with vacuum): from 3.4 min (80 atoms, 8 k-points, bands at 17 k-points) to 3.9 min (90 atoms, 8 k-points, bands at 17 k-points) on 16 vCPUs (AMD EPYC), summing to 11 min.", "r²SCAN single point with band energies (10 atoms, 100 k-points, bands at 1 k-point): 13 s on 4 vCPUs (AMD EPYC).", "HSE06 single point, 4 runs: from 28 s (10 atoms, 100 k-points) to 4.1 min (60 atoms, 3 k-points, cell with vacuum) on 16 vCPUs (AMD EPYC), summing to 9.5 min.", "Together these used 19 vCPU-hours.", "These runs were for 4 cuts of its faces together."]}}